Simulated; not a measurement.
{"formula": "TlTaBr6", "space_group": "C2/c", "property": "orbital make-up of the electronic states", "method": {"name": "r²SCAN+rVV10, with Löwdin's projections of the states", "program": "our DFT code", "known_error": "In our tests on 61 crystals, our DFT code and VASP agreed within 0.05 eV on a centre and 1 point on a share nine times in ten, but another choice of orbitals often changes a share by 10 to 60% of itself, and typically moves a centre by 0.1 eV, or by 0.3 for an early metal's d and 0.7 for a metal's p."}, "notes": ["Our DFT code projects the states on free atoms' orbitals, made orthogonal by Löwdin's method, and our own script averages over energy, so counts and shares are approximate.", "A shell's centre is the mean energy of the middle 80% of its filled states, over all its element's atoms, and its marks are the means around their 10% and 90% points. Its count includes its share of the bonds, so a formally empty shell has one too.", "Energies are from the valence-band top, and states are counted down to −17 eV. A shell may have gaps between its marks, so its centre is a mean and needn't be a level. Weight in a distant band can pull a mark far out, and the centre too.", "The shares of the highest filled and the lowest empty state are means over any states that are degenerate with them. Those within 0.3 eV can differ, since a flatter band nearby can outweigh that state.", "The rest of the states lies in shells that aren't named, such as most elements' outer s, or in no orbital, as between the atoms. Most metals' empty p shells aren't projected on, so their neighbours' counts and shares take in part of that weight.", "These states are calculated without spin–orbit coupling, which would split Br 4p, Ta 5d and Tl 6p.", "The remaining notes are on the crystal's structure and ground state.", "The gap of a halide in r²SCAN+rVV10 is typically 25 to 35% too narrow, by our tests.", "With spin–orbit coupling a gap in r²SCAN+rVV10 is usually too narrow, so it needn't be nearer the real one than the gap without."], "values": {"filled_shells": {"Tl 6s": {"electrons_per_atom": 2.0, "centre_eV": -3.17, "lower_mark_eV": -4.7, "upper_mark_eV": -0.3}, "Tl 6p": {"electrons_per_atom": 0.8, "centre_eV": null, "lower_mark_eV": null, "upper_mark_eV": -0.9}, "Ta 5d": {"electrons_per_atom": 3.4, "centre_eV": null, "lower_mark_eV": null, "upper_mark_eV": -1.8}, "Br 4p": {"electrons_per_atom": 5.2, "centre_eV": -1.77, "lower_mark_eV": -3.7, "upper_mark_eV": -0.4}}, "shares_within_0.3_eV_of_the_valence_band_top_percent": {"Br 4p": 88, "Tl 6s": 10, "Ta 5d": 1}, "shares_within_0.3_eV_of_the_conduction_band_bottom_percent": {"Ta 5d": 71, "Br 4p": 21, "Tl 6p": 5, "the rest": 2}, "shares_of_the_highest_filled_state_percent": {"Br 4p": 77, "Tl 6s": 22, "the rest": 1}, "shares_of_the_lowest_empty_state_percent": {"Ta 5d": 74, "Br 4p": 14, "Tl 6p": 9, "the rest": 2}}, "structure": {"cell": {"a": 10.331, "b": 8.988, "c": 11.11, "beta": 87.27}, "sites": [["Tl", "4e", 0, 0.0208, 0.25], ["Ta", "4c", 0.25, 0.25, 0], ["Br", "8f", 0.0267, 0.3232, 0.0762], ["Br", "8f", 0.1855, 0.2852, 0.7852], ["Br", "8f", 0.1848, 0.0207, 0.4958]], "relaxed_in": "r²SCAN+rVV10", "starting_structure": "a calculated one from the Alexandria database"}, "ground_state": {"method": "r²SCAN+rVV10", "program": "our DFT code", "energy_above_hull_meV_per_atom": 0, "magnetic_order": "none"}, "notes_on_the_results": {"notes": ["Part of Tl 6p lies far down, among the s bands, which pull its lower mark down to −14.3 eV, and can pull its centre too, which comes out at −5.01 eV, so neither is given as a value.", "Part of Ta 5d lies far down, among the s bands, which pull its lower mark down to −9.9 eV, and can pull its centre too, which comes out at −3.30 eV, so neither is given as a value."]}, "run_times": {"this_property": ["Our DFT code, r²SCAN+rVV10 single point with density of states (16 atoms, 48 k-points, 320-point k-mesh for the density of states): 21 s on 16 vCPUs (AMD EPYC)."]}}